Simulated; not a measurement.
{"formula": "MgV4O10·4H2O", "space_group": "P-1", "property": "magnetic ordering temperature, exchange couplings and magnons", "method": {"name": "r²SCAN+U (U = 1 eV on V) fit to collinear orders' energies, with a classical Monte Carlo", "program": "The DFT code and UppASD 6.0.2", "known_error": "On oxides and fluorides with a U it was mostly too low, and came within a quarter of the measured ordering temperature for 7 of 9 in our first test but only 1 of 11 in a second, where it gave 0.1 to 2 times the measured one, and it was far too high for a ferromagnetic iodide."}, "notes": ["These values belong to the calculated collinear order, which may well not be the real one, and another order would have others.", "The couplings are from the energies of collinear orders, with the relaxed crystal held. 18 runs were made, in cells of up to 54 atoms. The k-meshes have 18 to 36 points.", "The model leaves out anisotropy, which can hold a collinear order against a small gain.", "The Curie–Weiss temperature is much rougher than an ordering temperature, and can have the wrong sign where couplings compete.", "A coupling's neighbours are the number of such pairs that an atom of its first site has, on average.", "With the same couplings, quantum spins S would have mean-field and Curie–Weiss temperatures (S + 1)/S times as large as these classical ones.", "With a U the couplings and magnons may still be too strong. Classical spins order too low, which can hide that in the temperature.", "An element's sites are numbered as they come in the structure.", "The remaining notes are on the crystal's structure and ground state.", "r²SCAN+U can choose the wrong magnetic order, or give one to a crystal that really has none.", "A U can give moments to a compound with one d electron that really has none, as it does the metal SrVO₃, and VO₂, whose ions really pair."], "caution": "Some of these results are doubtful; see the notes after them.", "structure": {"cell": {"a": 6.292, "b": 6.467, "c": 7.958, "alpha": 85.46, "beta": 67.28, "gamma": 78.93}, "sites": [["Mg", "1a", 0, 0, 0], ["V", "2i", 0.226, 0.3388, 0.3994], ["V", "2i", 0.2756, 0.8202, 0.5328], ["O", "2i", 0.1146, 0.6279, 0.51], ["O", "2i", 0.1415, 0.282, 0.9177], ["O", "2i", 0.1735, 0.8914, 0.7448], ["O", "2i", 0.2497, 0.0331, 0.3949], ["O", "2i", 0.2777, 0.8701, 0.0687], ["O", "2i", 0.3423, 0.3857, 0.1847], ["O", "2i", 0.4324, 0.2899, 0.5314], ["H", "2i", 0.1889, 0.3562, 0.9948], ["H", "2i", 0.2498, 0.2948, 0.7928], ["H", "2i", 0.3059, 0.9236, 0.1674], ["H", "2i", 0.415, 0.7735, -0.0062]], "relaxed_in": "r²SCAN+U (U = 1 eV on V)", "starting_structure": "a calculated one from the Materials Project"}, "values": {"curie_temperature_K": null, "mean_field_temperature_K": null, "curie_weiss_temperature_K": 12, "model_keeps_the_order": false, "magnon_bandwidth_meV": null, "mean_spins_with_what_they_induce_μB": {"V1": 1.0}, "chief_couplings": [{"pair": "V1–V1", "distance_Å": 3.12, "neighbours": 1, "J_meV": 2.69}, {"pair": "V1–V1", "distance_Å": 5.13, "neighbours": 1, "J_meV": 0.07}, {"pair": "V1–V1", "distance_Å": 5.48, "neighbours": 1, "J_meV": 0.5}, {"pair": "V1–V1", "distance_Å": 5.57, "neighbours": 1, "J_meV": 0.65}, {"pair": "V1–V1", "distance_Å": 6.29, "neighbours": 2, "J_meV": 0.01}, {"pair": "V1–V1", "distance_Å": 6.47, "neighbours": 2, "J_meV": -0.37}]}, "ground_state": {"method": "r²SCAN+U", "program": "dft", "energy_above_hull_meV_per_atom": 0, "magnetic_order": "ferromagnetic", "kind_of_order_is_decided_in_this_method": false}, "notes_on_the_results": {"notes": ["They are fitted to E = −Σ J e·e over pairs of unit vectors, so a positive J favours parallel spins. There are 7 couplings, out to 6.5 Å, which take in those of longer bonds. Of the couplings, 1 is too small to tell from none, and taken as none. The fit misses the energies by 0.01 meV per spin, where those energies span 4.1 meV per spin. One of the orders lies 0.15 meV per spin below the calculated order.", "All of one atom's couplings add up to: V1 +3.20 meV.", "Cooled in UppASD, the model ends in a spiral or canted state, 0.14 meV per spin below this order. That gain is 8.2% of the cooled state's energy. In that state the V1–V1 pairs at 5.48 Å that are parallel in this order have a mean cosine of −1.00, and the V1–V1 pairs at 6.47 Å that are parallel in this order have a mean cosine of −1.00.", "In a classical Monte Carlo (UppASD) the cooled state orders at 1.5 K, against 14 K in mean field. Since that state isn't the collinear order that was calculated, neither of its temperatures is given as a value. In two directions or three the order has next to no stiffness against a slow twist, since its couplings are weak there, or cancel. The Monte Carlo's figure then rests on what little holds the order together, and on the shape of the sample that was simulated, so it isn't given as a value. Whether and where the real crystal orders would also depend on quantum fluctuations and on the anisotropy, which is left out.", "The remaining notes are on the crystal's structure and ground state.", "The magnetic order is undecided, since the lowest states are too close to rank with confidence.", "The gap depends on the order: in r²SCAN+U and on the same k-points, another state, with opposed spins and no net moment, has a gap that is 0.21 eV wider."]}, "run_times": {"this_property": ["r²SCAN+U single point, 18 runs (spin-polarised): from 10 s (27 atoms, 36 k-points) to 26 s (54 atoms, 24 k-points) on 16 vCPUs, summing to 6.1 min.", "UppASD, classical Heisenberg Monte Carlo temperature scan with the model's ground state (2 spins and 8 couplings per cell, supercells of some thousands of spins): 42 s on 16 vCPUs (AMD EPYC).", "Together these used 1.8 vCPU-hours."]}}